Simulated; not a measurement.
{"formula": "NaLiNpO4", "space_group": "Imma", "property": "relaxed structure and formation energy", "method": {"name": "r²SCAN+U (U = 1 eV on Np)", "program": "dft", "known_error": "On 18 oxides and halides of Np and Pu in our tests, each left out of the fit of its elements' energies, it missed measured formation enthalpies by 0.04 eV per atom on average, but, partly against estimated enthalpies, it put some halides 0.05 to 0.27 too low."}, "notes": ["A learned potential took the relaxation's first steps, and DFT finished it. No distortion of lower symmetry was looked for, except any that an order of spins or orbitals brings, so the crystal may be unstable against one.", "The values with spin–orbit coupling rest on a further run, with no atom moved and the spins started along c. All the others leave it out.", "The hull is built from a list of measured and predicted phases of these elements, in the same method. Most of those were relaxed by a learned potential and then loosely by DFT, which in a few left the potential's cell as it was.", "The energies of the metals with a U, and of O₂, F₂ and Cl₂, each have a shift that is fitted to measured formation enthalpies.", "A label such as O1 counts that element's sites, in the structure's order.", "The formation energy is relative to bcc Na, bcc Li, Np's fitted energy and O₂'s fitted energy.", "Our list of phases has no other structure of this formula, so none was compared.", "The moments on neptunium are the spins alone, without the orbital moment, which opposes the spin and is usually as large or larger. The real moments on neptunium, and their order, may be quite different, or they may vanish.", "Neptunium has no stable isotope, so this crystal is radioactive.", "Its gap is called direct or indirect in the zone of the magnetic cell, which is twice as large as the crystal's primitive cell and folds its bands.", "The formation energy isn't corrected for spin–orbit coupling.", "In our tests on NpO₂ and PuO₂, the gap in r²SCAN+U was 0.9 to 1.4 eV too narrow (against the measured gaps in McCleskey et al., J. Appl. Phys. 113, 013515, 2013).", "With spin–orbit coupling a gap in r²SCAN+U is usually too narrow, so it needn't be nearer the real one than the gap without.", "r²SCAN+U can choose the wrong magnetic order, or give one to a crystal that really has none."], "caution": "Some of these results are doubtful; see the notes after them.", "values": {"formation_energy_eV_per_atom": -2.635, "energy_above_hull_meV_per_atom": 43, "band_gap_eV": 2.19, "gap_is_direct": true, "least_direct_gap_eV": 2.19, "density_g_per_cm3": 5.86, "volume_Å3_per_atom": 13.39, "magnetic_order": "antiferromagnetic", "kind_of_order_is_decided_in_this_method": true, "net_moment_μB_per_formula_unit": 0.0, "band_gap_with_spin_orbit_eV": 1.78, "dimensions_of_bonding": 3, "is_polar": false, "nearest_neighbours_Å": {"Np–O": 1.88, "Li–O": 2.04, "Na–O": 2.24}, "neighbours": {"Na": "4 O (2 at 2.24 and 2 at 2.30 Å) [NaO₄, with angles of 102, 116 and 134°]", "Li": "6 O (2 at 2.04 and 4 at 2.29 Å, the nearest two 180° apart) [LiO₆ octahedron, uneven bonds, angles 79 to 101°]", "Np": "6 O (2 at 1.88 and 4 at 2.19 Å, the nearest two 180° apart) [NpO₆ octahedron, uneven bonds, angles 74 to 106°]", "O1": "1 Np at 1.88 Å, 2 Li at 2.29 Å and 1 Na at 2.30 Å", "O2": "1 Li at 2.04 Å, 2 Np at 2.19 Å and 1 Na at 2.24 Å"}, "shortest_distances_of_other_pairs_Å": {"Li–Np": 3.14, "Na–Li": 3.33, "Li–Li": 3.37, "Np–Np": 3.49, "Na–Np": 3.55, "Na–Na": 3.92}, "lowest_mixture_of_other_formulas": [{"formula": "Li2NpO4", "space_group": "Pnma", "share_of_atoms": 0.5, "formation_energy_eV_per_atom": -2.728, "structure_is_by_analogy": true}, {"formula": "Na2NpO4", "space_group": "Pbam", "share_of_atoms": 0.5, "formation_energy_eV_per_atom": -2.627, "structure_is_by_analogy": true}], "energy_above_that_mixture_meV_per_atom": 43}, "structure": {"cell": {"a": 6.745, "b": 6.989, "c": 7.952}, "sites": [["Na", "4e", 0, 0.25, 0.6115], ["Li", "4c", 0.25, 0.25, 0.25], ["Np", "4a", 0, 0, 0], ["O", "8h", 0, 0.0283, 0.2351], ["O", "8i", 0.1948, 0.25, 0.9981]], "relaxed_in": "r²SCAN+U (U = 1 eV on Np)", "before_relaxation": {"source": "a calculated one from the Alexandria database", "space_group": "Imma", "cell": {"a": 6.668, "b": 6.993, "c": 8.418}, "sites": [["Na", "4e", 0, 0.25, 0.6241], ["Li", "4c", 0.25, 0.25, 0.25], ["Np", "4a", 0, 0, 0], ["O", "8h", 0, 0.0268, 0.2259], ["O", "8i", 0.1971, 0.25, 0.9996]]}}, "notes_on_the_results": {"notes": ["Through its 4 O, Na shares corners with 6 Li and 6 Np. Through its 6 O, Li shares edges with 2 Li and 4 Np, and corners with 6 Na. Through its 6 O, Np shares edges with 4 Li and 2 Np, and corners with 6 Na.", "Occupations of the f shells' natural orbitals, out of 1 for each spin, with U = 1 eV on Np: Np, majority 1.00, 0.54, 0.31, 0.25, 0.16, 0.14, 0.08 and minority 0.46, 0.23, 0.20, 0.15, 0.11, 0.08, 0.01. These 5f orbitals are found without spin–orbit coupling, which would mix them, so the real states are combinations of them.", "The electrons with a U may settle in several states, and this is the lowest that a search found in this cell."]}, "run_times": {"relaxation_and_ground_state": ["The learned potential PET-OMat, first guess at the structure, which DFT may not use (14 atoms): 9 s on 4 vCPUs (AMD EPYC).", "r²SCAN+U single point, 10 runs: from 22 s (14 atoms, 4×4×4 k-mesh, light settings) to 50 s (14 atoms, 4×4×4 k-mesh, spin-polarised) on 4 vCPUs (Intel Xeon), summing to 6.0 min.", "r²SCAN+U single point, 7 runs (spin-polarised): from 8 s (28 atoms, 32 k-points, light settings) to 24 s (14 atoms, 4×4×4 k-mesh) on 16 vCPUs, summing to 1.9 min.", "r²SCAN+U search for the lowest filling of the orbitals, 2 runs (spin-polarised, light settings): 16 s (14 atoms, 16 k-points) and 30 s (28 atoms, 8 k-points) on 4 vCPUs (Intel Xeon).", "r²SCAN+U relaxation (14 atoms, 4×4×4 k-mesh, spin-polarised, 11 steps): 2.1 min on 16 vCPUs (Intel Xeon).", "r²SCAN+U single point with band energies, 4 runs (28 atoms, spin-polarised): from 21 s (3×3×3 k-mesh, bands at 13 k-points) to 65 s (96 k-points, bands at 66 k-points) on 16 vCPUs (Intel Xeon), summing to 2.6 min.", "r²SCAN+U+SOC single point with band energies, 2 runs (28 atoms, 3×3×3 k-mesh): 5.7 min (bands at 13 k-points) and 8.1 min (with a search for the band edges over many further k-points) on 16 vCPUs.", "Together these used 5.9 vCPU-hours."]}}